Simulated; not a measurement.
{"formula": "InGaP2", "space_group": "I-42d", "property": "band gap's change with temperature", "method": {"name": "the non-adiabatic theory of Allen, Heine and Cardona, with r²SCAN's electrons and harmonic phonons from displaced atoms in a supercell, and a learned potential's thermal expansion", "program": "VASP 6.6.1, with our DFT code for the Born charges, the electronic permittivity and the expansion's effect on the gap; UPET 0.3.1 for the learned potentials; phonopy 4.13.0 to test the phonons; and our own scripts for the force constants, the longest polar waves, Fröhlich's estimate and the expansion", "known_error": "In our tests on tetrahedral group IV, III–V and II–VI semiconductors, 12 slopes near 300 K were typically 12% off measurement, mostly too gentle, and 15 zero-point shifts 40% off (most against the values in Miglio et al., arXiv:2011.12765), mostly too large in size, but other crystals may err far more: in LiH the method missed nearly all of the gap's measured fall from 0 to 300 K."}, "notes": ["Each shift, and each change of the cell, is from the static crystal, whose atoms are at rest. A band edge's shift is positive upward in energy. The edges' wave vectors are the ground state's, and a real or warm crystal may order its valleys otherwise. Excitons, spin–orbit coupling and the phonons' anharmonicity are left out.", "The thermal expansion is by the quasi-harmonic approximation to first order, in the learned potential PET-OMAD, on a structure that the potential relaxed and DFT didn't. Its strains are put on the cell that is given, and DFT gives their effect on the gap.", "Such potentials' expansions are typically 10 to 20% off measurement, and sometimes far more, and they often err on which axis expands more.", "The phonons were calculated in one supercell, of 64 atoms and with one wave vector for its electrons, and interpolated to a mesh of 16×16×16, with a correction for longer polar waves.", "The interpolation has the atoms' dipoles but not their quadrupoles, which overstates the piezoelectric coupling to sound, and can steepen the gap's fall by a few hundredths of a meV/K.", "Fröhlich's binding, αħω, is what the field of the polar phonons alone would give a carrier at its band edge, and is only for comparison. Its mass is the square of the mean of √m over directions and over the edge's bands, a polar phonon's energy from the edge.", "The gap at 300 K is the ground state's gap plus the shift, so it has that gap's error.", "The remaining notes are on the crystal's structure and ground state.", "The gap in r²SCAN is typically 20 to 30% too narrow, by our tests."], "caution": "The crystal's structure or ground state is in some doubt; see the notes after the results.", "values": {"slope_at_300_K_meV_per_K": -0.38, "zero_point_shift_meV": -86, "shift_at_300_K_meV": -156, "change_from_0_to_300_K_meV": -70, "band_gap_at_300_K_in_r²SCAN_eV": 1.44, "by_vibrations_at_a_fixed_lattice": {"slope_at_300_K_meV_per_K": -0.3, "zero_point_shift_meV": -55, "shift_at_300_K_meV": -117}, "by_thermal_expansion": {"slope_at_300_K_meV_per_K": -0.08, "zero_point_shift_meV": -31, "shift_at_300_K_meV": -39}, "valence_edge_at_a_fixed_lattice": {"at": "Γ", "slope_at_300_K_meV_per_K": 0.12, "zero_point_shift_meV": 28, "shift_at_300_K_meV": 53}, "conduction_edge_at_a_fixed_lattice": {"at": "Γ", "slope_at_300_K_meV_per_K": -0.17, "zero_point_shift_meV": -26, "shift_at_300_K_meV": -64}, "frohlich_coupling": {"hole": 0.28, "electron": 0.13}, "frohlich_binding_meV": {"hole": 12, "electron": 6}, "frohlich_mass_m_e": {"hole": 0.5, "electron": 0.1}, "mean_electronic_permittivity": 9.6, "mean_static_permittivity": 12.2, "mean_polar_phonon_meV": 44, "mean_phonon_meV": 28, "rms_displacement_along_one_axis_pm": {"P": {"0 K": 4.8, "300 K": 8.5}, "Ga": {"0 K": 4.3, "300 K": 8.9}, "In": {"0 K": 4.0, "300 K": 9.3}}, "volume_change_in_a_learned_potential_percent": {"0 K": 0.45, "300 K": 0.6}, "axes_change_at_300_K_in_a_learned_potential_percent": {"a": 0.17, "c": 0.27}}, "measured": ["Measured on Ga0.5In0.5P (alloy, F-43m): band gap 1.85 eV (direct).", "Measured on GaInP2 (phase not stated): band gap 1.83 eV (p-type layer in tandem cell).", "Measured on InGaP2 (alloy, F-43m): band gap 1.9 eV (295 K)."], "structure": {"cell": {"a": 5.69, "c": 11.279}, "sites": [["In", "4a", 0, 0, 0], ["Ga", "4b", 0, 0, 0.5], ["P", "8d", 0.2771, 0.25, 0.125]], "relaxed_in": "r²SCAN", "starting_structure": "a calculated one from the Alexandria database"}, "ground_state": {"method": "r²SCAN", "program": "our DFT code", "energy_above_hull_meV_per_atom": 12, "band_gap_eV": 1.6, "magnetic_order": "none"}, "notes_on_the_results": {"notes": ["A second learned potential, PET-MAD, gives its own expansion, likewise of a structure that it relaxed, which moves the gap by −33 meV at 0 K and −50 meV at 300 K, with a slope of −0.116 meV/K.", "Halving that mesh moves the shifts at 0 and 300 K by 5 and 3 meV, and the slope by 0.01 meV/K.", "In VASP's runs for the vibrations, the gap between the wave vectors of the ground state's edges is 1.59 eV before any shift.", "The remaining notes are on the crystal's structure and ground state.", "Learned potentials relaxed some other structures of this formula and put them higher, and DFT didn't calculate them, so one may still be lower."]}, "run_times": {"this_property": ["Our DFT code, r²SCAN single point, 8 runs (8 atoms): from 6 s (75 k-points) to 12 s (200 k-points) on 4 vCPUs (AMD EPYC), summing to 71 s.", "Our DFT code, r²SCAN DFPT permittivity and Born charges with their ground state (8 atoms, 75 k-points, 8×8×8 k-mesh for the density and further k-points of its own for the field's response): 63 s on 4 vCPUs (AMD EPYC).", "The learned potential PET-OMAD, relaxation, and quasi-harmonic phonons in supercells (8-atom unit cell): 1.8 min on 4 vCPUs (AMD EPYC).", "Our DFT code, r²SCAN single point with band energies, 7 runs (8 atoms, 75 k-points, bands at 37 k-points): 8 to 13 s each on 4 vCPUs (AMD EPYC), summing to 76 s.", "The learned potential PET-MAD, relaxation, and quasi-harmonic phonons in supercells (8-atom unit cell): 3.1 min on 4 vCPUs (AMD EPYC)."]}}